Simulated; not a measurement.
{"formula": "Tl3Pb2UTe6", "space_group": "C2/m", "property": "magnetic ordering temperature, exchange couplings and magnons", "method": {"name": "r²SCAN+rVV10 fit to collinear orders' energies, with a classical Monte Carlo", "program": "The DFT code and UppASD 6.0.2", "known_error": "Our tests had too few crystals with such spins to give its error."}, "notes": ["These values belong to the calculated collinear order, which may well not be the real one, and another order would have others.", "The couplings are from the energies of collinear orders, with the relaxed crystal held. 10 runs were made, in cells of up to 24 atoms. The k-meshes have 24 to 32 points.", "The Curie–Weiss temperature is much rougher than an ordering temperature, and can have the wrong sign where couplings compete.", "With the same couplings, quantum spins S would have mean-field and Curie–Weiss temperatures (S + 1)/S times as large as these classical ones.", "The remaining notes are on the crystal's structure and ground state.", "A partly filled 5f shell has several states in r²SCAN, and a calculation can end in one that is up to 0.1 eV per atom above the lowest, with another gap and another ranking of the magnetic orders.", "The ground state's moments on uranium are the spins alone, without the orbital moments that spin–orbit coupling brings. The real moments on uranium, and their order, may be quite different, or they may vanish.", "With moments on an open 5f shell, the gap in r²SCAN+rVV10 was typically one to two thirds of HSE06's in our tests, both without spin–orbit coupling, which may narrow them.", "r²SCAN+rVV10 can choose the wrong magnetic order, or give one to a crystal that really has none."], "caution": "Some of these results are doubtful; see the notes after them.", "values": {"neel_temperature_K": null}, "structure": {"cell": {"a": 7.933, "b": 13.613, "c": 8.252, "beta": 108.35}, "sites": [["Tl", "2a", 0, 0, 0], ["Tl", "4g", 0, 0.3269, 0], ["Pb", "4h", 0, 0.1652, 0.5], ["U", "2d", 0, 0.5, 0.5], ["Te", "4i", 0.2678, 0, 0.7299], ["Te", "8j", 0.2283, 0.3441, 0.7198]], "relaxed_in": "r²SCAN+rVV10", "starting_structure": "a calculated one from the Alexandria database"}, "ground_state": {"method": "r²SCAN+rVV10", "program": "dft", "energy_above_hull_meV_per_atom": 0, "magnetic_order": "antiferromagnetic"}, "notes_on_the_results": {"notes": ["The fit is too poor for any of the figures below to be given as a value. Such a misfit comes from couplings of more than two spins, from orbitals that are filled differently in different orders, or from longer couplings than could be fitted.", "They are fitted to E = −Σ J e·e over pairs of unit vectors, so a positive J favours parallel spins. There are 3 couplings, out to 8.3 Å, which take in those of longer bonds. Of the couplings, 2 are too small to tell from none, and taken as none. The fit misses the energies by 8.4 meV per spin, where those energies span 28 meV per spin. The spins are U 1.0 μB, as their shares of the net moment when all are parallel. Spin–orbit coupling is left out, and the functional describes the f moments of U badly, so what follows may be far from the truth.", "The chief couplings in meV, each with the first atom's number of such neighbours: U–U −4.53 (4 at 7.88 Å).", "All of one atom's couplings add up to: U −18.1 meV.", "Cooled in UppASD, the model ends in a spiral or canted state, 18 meV per spin below this order. In that state the U–U pairs at 7.88 Å that are parallel in this order have a mean cosine of −1.00.", "In a classical Monte Carlo (UppASD) the cooled state orders at 30 K, against 70 K in mean field. That state isn't the collinear order that was calculated. In one direction its order has next to no stiffness, since its layers or chains are hardly coupled or since couplings cancel, and a lone layer or chain of such spins never quite orders. So the Monte Carlo's figure is only an estimate: the temperature at which the order spreads across the finite sample that was simulated, or across one of its layers. Whether and where the real crystal orders would depend on its anisotropy and on quantum fluctuations, which are left out. The Curie–Weiss temperature is −70 K for these classical spins.", "The remaining notes are on the crystal's structure and ground state.", "The ground state's band edges weren't searched for again with spin–orbit coupling, so its gap with that may be too wide."]}, "run_times": {"this_property": ["r²SCAN+rVV10 single point, 10 runs (24 atoms, spin-polarised): from 20 s (24 k-points) to 81 s (32 k-points) on 16 vCPUs, summing to 6.3 min.", "UppASD, classical Heisenberg Monte Carlo temperature scan with the model's ground state (2 spins and 4 couplings per cell, supercells of some thousands of spins): 48 s on 16 vCPUs (Intel Xeon).", "Together these used 1.9 vCPU-hours."]}}